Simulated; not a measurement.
{"formula": "Pa2O4F", "space_group": "R-3m", "property": "magnetic ground state among collinear orders", "method": {"name": "r²SCAN", "program": "dft", "known_error": "On compounds of Ce, Yb and the actinides in our tests, it told rightly whether a magnet has a net moment or is an antiferromagnet in 29 of 41, and gave moments to 30 of 43 that have no magnetic order. Its competing phases and elements may have used any of our builds. Put on one zero, their energies agreed within 0.13 meV per atom in nine of ten, but about one magnetic run in fifty ended in another state."}, "notes": ["The moments are spins alone, and a site's is that within a sphere whose radius is about 0.4 of its atom's shortest bond.", "The values with spin–orbit coupling rest on a further run, with no atom moved and the spins started along c. All the others leave it out.", "The polarisation is averaged over about 0.1 eV.", "Few compounds of Pa have been made, so a missing competing phase is likelier than usual.", "A partly filled 5f shell has several states in r²SCAN, and a calculation can end in one that is up to 0.1 eV per atom above the lowest, with another gap and another ranking of the magnetic orders.", "The moments on protactinium are the spins alone, without the orbital moment, which opposes the spin and is usually as large or larger. The real moments on protactinium, and their order, may be quite different, or they may vanish.", "r²SCAN can give a metal moments that are too large, or that the real one lacks, and can choose the wrong order."], "caution": "Some of these results are doubtful; see the notes after them.", "values": {"magnetic_order": "ferromagnetic", "kind_of_order_is_decided_in_this_method": false, "net_moment_μB_per_formula_unit": 1.0, "magnetisation_T": 0.12, "site_moments_μB": {"Pa": 0.4}, "spin_polarisation_at_fermi_level_percent": 100, "whole_band_gap_of_the_insulating_spin_eV": 4.12, "with_spin_orbit": {"sizes_of_spin_moments_μB": {"Pa": 0.28}, "net_spin_moment_μB_per_formula_unit": 0.71}, "without_it_on_the_same_k_points": {"sizes_of_spin_moments_μB": {"Pa": 0.4}, "net_spin_moment_μB_per_formula_unit": 1.0}, "list_of_orders": [{"order": "parallel spins", "energy_meV_per_magnetic_atom": 0}, {"order": "spins opposed in none of the Pa–Pa pairs at 3.81 Å, none at 3.87 Å and all at 4.60 Å", "energy_meV_per_magnetic_atom": 0.1}, {"order": "spins opposed in all of the Pa–Pa pairs at 3.81 Å, all at 3.87 Å and all at 4.60 Å", "energy_meV_per_magnetic_atom": 7.1}, {"order": "spins opposed in none of the Pa–Pa pairs at 3.81 Å, all at 3.87 Å and all at 4.60 Å", "energy_meV_per_magnetic_atom": 7.8}]}, "structure": {"cell": {"a": 3.822, "c": 23.383}, "sites": [["Pa", "6c", 0, 0, 0.0983], ["O", "6c", 0, 0, 0.1988], ["O", "6c", 0, 0, 0.4082], ["F", "3a", 0, 0, 0]], "relaxed_in": "r²SCAN", "starting_structure": "a calculated one from the Alexandria database"}, "ground_state": {"method": "r²SCAN", "program": "dft", "energy_above_hull_meV_per_atom": 0}, "notes_on_the_results": {"notes": ["By their coarse meshes of k-points, the list's energies can be several meV off.", "The magnetic order is undecided, since the lowest states are too close to rank with confidence. One of them has opposed spins and no net moment, and the values are for another. The pairs that F bridges at over 140° are Pa–F–Pa at 4.60 Å (180°).", "This is the lowest state found from 20 collinear starts. The list's distances and energies, per Pa, are from rougher runs with fewer k-points, on one structure close to the final one. With the two compared states relaxed and with the full k-points, the best other state lies within 0.1 meV per Pa of it. The list leaves out further states, from +12.1 up.", "Parallel spins gain 18.4 meV per Pa on leaving the crystal's symmetry, under which the electrons share a degenerate level's orbitals equally. That comes from filling some of those orbitals rather than others, together with the distortion, and mostly from the filling if the atoms hardly move.", "Spin–orbit coupling, which the search of orders leaves out, splits an f shell's levels by itself, so the real crystal may gain nothing by distorting.", "A distortion to a lower symmetry strains the crystal by up to 1.1% and shifts atoms by up to 0.02 Å, which is averaged out in the structure that is given. Before that averaging, Pa has 7 O at 2.25 to 2.37 Å.", "It is a half-metal, with its gap in the minority spin. r²SCAN puts the filled 5f levels of protactinium too high and the empty ones too low, which can close a gap, and then makes its magnetic order and spin polarisation unreliable. Such salts are usually insulators, so the real crystal may well have a gap.", "Spin–orbit coupling takes the ground state's density of states at the Fermi level from 0.39 to 0.67 per eV per atom. So large a change may come from a sharp peak, and is then unreliable."]}}